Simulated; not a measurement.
{"formula": "Bi2Fe4O9", "space_group": "Pbam", "property": "the band gap in LAK, TASK, mTASK or HLE17, semilocal stand-ins for a hybrid", "method": {"name": "a meta-GGA made for gaps, starting from the crystal as relaxed in r²SCAN+U (U = 2.5 eV on Fe)", "program": "VASP 6.6.1", "settings": {"functional": "LAK"}, "run_in": "LAK", "in_general": "Each meta-GGA is self-consistent on the ground state's structure and magnetic order, without spin–orbit coupling. Against measured gaps, our mean signed errors for s–p semiconductors and for insulators over 4.5 eV were: TASK +0.1 and −0.5 eV, mTASK +0.4 and +0.5, LAK −0.2 and −2.4, HLE17 −0.3 and −1.7, and r²SCAN −0.6 and −2.5. All were low for oxides with empty d shells, and TASK averaged −0.7 in oxides and fluorides. VASP gives the levels, and our own scripts find the band edges. Any check in GPAW calls Libxc through a wrapper of our own for LAK and HLE17, and makes some of its PAW files afresh."}, "structure": {"cell": {"a": 8.036, "b": 8.462, "c": 6.036}, "sites": [["Bi", "4g", 0.1796, 0.3245, 0], ["Fe", "4e", 0, 0, 0.2592], ["Fe", "4h", 0.1474, 0.6638, 0.5], ["O", "2d", 0, 0.5, 0.5], ["O", "4g", 0.1503, 0.0692, 0], ["O", "4h", 0.134, 0.0931, 0.5], ["O", "8i", 0.1304, 0.7938, 0.2415]], "relaxed_in": "r²SCAN+U (U = 2.5 eV on Fe)", "starting_structure": "a measured one from the Crystallography Open Database"}, "values": {"band_gap_in_LAK_in_eV": 2.03, "excess_of_the_least_direct_gap_over_the_band_gap_in_LAK_in_eV": 0.01}, "notes_on_the_results": {"notes": ["Band gap in LAK, by VASP, on the structure and in the magnetic order that r²SCAN+U gave: 2.03 eV, indirect. The least direct gap is 2.04 eV. That is in the zone of the magnetic cell, which is twice as large as the crystal's primitive cell and folds its bands.", "Band gap in r²SCAN+U itself, by our DFT code in the ground state: 2.60 eV, indirect.", "Moments within atomic spheres in LAK: Fe 3.62 to 3.91 μB (r²SCAN+U has 3.68 to 3.95), O 0.00 to 0.21 μB (r²SCAN+U has 0.00 to 0.18)."]}, "run_times": {"this_calculation": ["VASP, LAK ground state and band-edge search, including its r²SCAN start (60 atoms, 16 k-points, spin-polarised): 6.5 h on 60 vCPUs (Intel Xeon)."]}}